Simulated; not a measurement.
{"film": "amorphous HfAl₂O₅", "guest": "Cu", "method": "Plane-wave PAW DFT in our DFT code, at Γ, in fixed periodic cells with one added atom of the guest. Many starts were proposed by a learned potential, and r²SCAN found every structure here, with a cutoff of 330 eV, coarse grids and a held total spin. Energies are single points at those structures, with a free spin and the program's search for lower electronic states, in r²SCAN, r²SCAN+rVV10 and PBEsol at 570 eV, and in HSE06 and DD-PBE0 at 510 eV. (The cutoffs are smooth, and the program's warnings quote their upper ends, 10% higher.) Another method may prefer another site, spin or path than r²SCAN's. DD-PBE0 is PBE0 with 1/ε∞ of exact exchange, here 0.3. A full shell with a wide gap was tested for a magnetic state only in r²SCAN. There is no spin–orbit coupling, and no thermal or zero-point term. A cell's highest filled and lowest empty Kohn–Sham levels are given where they lie at the guest, shifted for its images, which can put them outside the gap.", "cells": "The film is modelled by 6 periodic cells, with no surface, which were chosen from 8 for a low energy and a wide gap. First the learned potential PET-MAD-S 1.6 quenched them from the melt at a median rate of about 70 K/ps, with springs to keep hot anions from pairing. r²SCAN, in an earlier build of our DFT code, then aged each by keeping whichever of over 100 local disturbances lowered it, and r²SCAN+rVV10 relaxed it to zero stress. This record uses 2 of them.", "check_against_measurements": "We found no measured energy of solution or charge level to check these against. Ten ions' bonds in silica, two silicate glasses and As₂Se₃ were a mean of 3.7% from those in X-ray absorption, and mostly too long, which missed our mark of 3%. The measured ions have compensating charges nearby, which these lack, and six are in a glass of another composition.", "known_errors": "Cells scatter by a median 0.14 eV, and in 10 trials another seed's first search moved the stablest energy by a mean of 0.15 eV (each about 6% of a typical one), and at worst by 0.65 eV. In cells four times as large, 9 energies at charge +1 moved by a mean of 0.02 eV (about 1%), 16 at +2 by 0.10 eV (2%), and 10 at higher charges by 0.25 eV (5%), and at worst by 0.53 eV. About a tenth of charged sites have a potential that is centred away from the guest, and can be further off. VASP's r²SCAN, at the same structures, differed from 21 energies of solution by a mean of 0.04 eV (1.5%). A search twice as hard found a site over 0.1 eV lower for 16 of 81 charges, and ended that much higher for 3. Real films have rarer and deeper sites, and other defects, than a few small cells do, and their density may differ.", "film_alone": {"atoms_in_a_cell": {"Al": 28, "Hf": 14, "O": 70}, "density_g_per_cm3": 5.83, "r²SCAN_permittivity_at_Γ_as_a_median_of_three_cells": {"static": 13.56, "optical": 3.38}, "gap_at_Γ_eV": {"r²SCAN": 4.77, "r²SCAN+rVV10": 4.72, "PBEsol": 4.12, "HSE06": 5.89, "DD-PBE0": 7.15}}, "definitions": "An energy of solution is that of moving one atom from its own crystal (fcc Cu, relaxed in each semilocal method on a dense mesh), or from the vacuum, to the lowest site found in a cell. Any electrons go to or from the middle of that method's gap. A real contact sets another Fermi level, and each eV higher adds the charge × 1 eV, so a negative energy needn't mean that the metal dissolves. A charge is the whole cell's, and needn't be the guest's oxidation state. Its images are corrected by Kumagai and Oba's scheme. Charges from −1 to +2 were tried. A learned potential relaxed over 100 starts in a cell, in its voids and its bonds, and at each charge r²SCAN relaxed the lowest few and some others. In cell 1 r²SCAN also started from low sites found there for Mg, Li, Ir and Co. In cell 2 r²SCAN also started from low sites found there for Ta, Ir and Fe. The guest replaces no atom, so a slow reaction with the film could end lower. A charge has values only if r²SCAN leaves no loose electron, hole or spin in the film in at least half of the cells, though the film's own bonds may take up or give a pair of electrons. A level under 0 or over the gap lies in a band. Two of the film's atoms count as bonded up to 0.33 Å over their covalent radii's sum, unless both are Si, Ge, B or P and they share two or more N, O or C neighbours. A bond is listed as broken or made only if their distance also changes by over 0.5 Å, and a metal's contacts with metals, Si or Ge aren't listed.", "stablest_charge_at_mid-gap": {"r²SCAN": "+1", "r²SCAN+rVV10": "+1", "PBEsol": "+1", "HSE06": "+1", "DD-PBE0": "+1"}, "its_mean_energy_of_solution_eV": {"from_its_crystal": {"r²SCAN": 0.71, "r²SCAN+rVV10": 0.58, "PBEsol": 0.82}, "from_the_free_atom": {"r²SCAN": -3.19, "r²SCAN+rVV10": -3.56, "PBEsol": -3.26, "HSE06": -2.69, "DD-PBE0": -2.8}}, "references'_moments_μB": {"the_free_atom": 1.0}, "mean_charge_levels_over_the_valence_edge_eV": {"r²SCAN": {"+2/+1": 1.34, "+1/−1": 3.52}, "r²SCAN+rVV10": {"+2/+1": 1.33, "+1/−1": 3.51}, "PBEsol": {"+2/+1": 0.82, "+1/−1": 3.04}, "HSE06": {"+2/+1": 2.15, "+1/−1": 4.39}, "DD-PBE0": {"+2/+1": 2.92, "+1/−1": 5.15}}, "methods_agree_on": {"the_stablest_charge": true, "the_sign_from_its_crystal": true, "the_sign_from_the_free_atom": true}, "by_charge": {"−1": {"mean_from_its_crystal_eV": {"r²SCAN": 2.98, "r²SCAN+rVV10": 2.88, "PBEsol": 2.77}, "mean_from_the_free_atom_eV": {"r²SCAN": -0.92, "r²SCAN+rVV10": -1.26, "PBEsol": -1.31, "HSE06": 0.21, "DD-PBE0": 0.36}, "r²SCAN_lowest_sites": {"cell 1": {"from_its_crystal_eV": 3.47, "the_same_in_VASP_6.6.1_eV": 3.43, "charge_correction_in_that_eV": 0.1, "film's_bonds_changed": {"made": {"Hf–O": 1}}, "neighbours_Å": "O 2.10, Al 2.51, Hf 2.75, Hf 2.79, Hf 2.98", "guest's_Bader_charge_e": -0.32, "cell's_moment_μB": 0, "highest_filled_level": {"over_the_film's_valence_edge_eV": 1.92, "share_on_the_guest": 0.36}, "lowest_empty_level": {"over_the_film's_valence_edge_eV": 4.99, "share_on_the_guest": 0.13}, "atoms_within_3.6_Å_of_the_guest_xyz": "O -1.35 1.45 -0.69; Al 0.33 1.92 -1.58; O -0.42 -1.92 -1.80; O 0.16 0.57 -2.66; Hf 1.09 0.29 2.51; Hf 1.15 -2.49 -0.51; O 0.32 -2.42 1.49; O -0.74 0.96 2.68; O -2.22 -1.36 1.40; Hf 2.96 0.23 -0.27; O 2.35 1.38 1.24; O 2.03 -1.07 -2.03; O 2.81 -1.73 0.35; Al -3.05 1.02 -0.89; Al 0.42 -1.07 -3.16; O 2.29 1.84 -1.80; O 0.04 3.43 -0.52"}, "cell 2": {"from_its_crystal_eV": 2.48, "charge_correction_in_that_eV": 0.13, "film's_bonds_changed": {"broken": {"Al–O": 10, "Hf–O": 10}, "made": {"Al–O": 15, "Hf–O": 7}}, "neighbours_Å": "O 2.05, O 2.09, O 2.29, Hf 2.54, Hf 2.80", "guest's_Bader_charge_e": -0.15, "cell's_moment_μB": 0, "highest_filled_level": {"over_the_film's_valence_edge_eV": 2.85, "share_on_the_guest": 0.41}, "atoms_within_3.6_Å_of_the_guest_xyz": "O 1.32 1.03 -1.18; O 1.17 1.02 1.41; O 0.46 -2.23 0.29; Hf -2.45 0.33 0.57; Hf -1.27 -2.33 -0.87; Hf 1.20 -0.43 -2.55; O -1.57 2.26 0.97; Hf 1.88 2.44 0.20; O 0.19 -2.16 -2.29; O -2.11 -0.31 2.49; Al -1.27 2.97 -0.58; O -2.81 -1.66 0.46; O -0.53 0.49 -3.42; O 2.59 -1.77 -1.69"}}}, "0": {"mean_from_its_crystal_eV": {"r²SCAN": 2.02, "r²SCAN+rVV10": 1.89, "PBEsol": 1.94}, "mean_from_the_free_atom_eV": {"r²SCAN": -1.88, "r²SCAN+rVV10": -2.25, "PBEsol": -2.14, "HSE06": -1.02, "DD-PBE0": -0.98}, "r²SCAN_lowest_sites": {"cell 1": {"from_its_crystal_eV": 2.54, "the_same_in_VASP_6.6.1_eV": 2.53, "film's_bonds_changed": {"broken": {"Al–O": 10, "Hf–O": 6}, "made": {"Al–O": 4, "Hf–O": 6}}, "neighbours_Å": "O 2.12, O 2.20, O 2.22, O 2.23, Hf 2.71", "guest's_Bader_charge_e": 0.26, "cell's_moment_μB": 1.0, "guest's_Hirshfeld_moment_μB": 0.29, "highest_filled_level": {"over_the_film's_valence_edge_eV": 3.76, "share_on_the_guest": 0.38}, "atoms_within_3.6_Å_of_the_guest_xyz": "O 1.92 -0.83 -0.36; O 0.07 1.22 1.83; O -0.30 -1.70 -1.40; O -0.21 0.80 -2.07; Hf -2.02 1.10 1.43; Al 0.26 -0.35 2.75; Al 1.27 -2.43 -0.97; Al -2.00 -1.85 -1.04; Al 0.58 2.45 -1.58; Al -1.94 1.27 -1.91; O 0.14 3.12 0.04; O 2.25 1.81 -1.20; O -1.70 -0.65 2.55; O 0.37 -2.12 2.29; Al 0.22 -0.84 -3.03; O -2.52 2.00 -0.41; O -2.06 -2.53 0.55; O -2.78 -0.41 -1.78; O 2.12 -0.54 2.60; Hf 3.41 0.29 -0.65; Al 0.95 2.98 1.63; Al -1.34 -2.49 2.19"}, "cell 2": {"from_its_crystal_eV": 1.49, "film's_bonds_changed": {"broken": {"Al–O": 9, "Hf–O": 10}, "made": {"Al–O": 14, "Hf–O": 7}}, "neighbours_Å": "O 1.93, O 2.00, O 2.04, Hf 2.72", "guest's_Bader_charge_e": 0.32, "cell's_moment_μB": 1.0, "guest's_Hirshfeld_moment_μB": 0.29, "highest_filled_level": {"over_the_film's_valence_edge_eV": 2.99, "share_on_the_guest": 0.36}, "lowest_empty_level": {"over_the_film's_valence_edge_eV": 3.92, "share_on_the_guest": 0.31}, "atoms_within_3.6_Å_of_the_guest_xyz": "O -0.12 -1.88 0.43; O 0.91 1.20 -1.31; O 1.05 1.19 1.28; Hf -2.63 0.50 0.45; Hf 1.01 -0.26 -2.68; Hf -1.54 -2.32 -1.03; O -1.64 2.36 0.83; O 0.03 -2.00 -2.34; Hf 1.58 2.65 0.03; O -2.28 -0.17 2.31; O 2.51 -1.10 1.87; O -2.96 -1.49 0.28; Hf 1.16 -2.52 1.86; O 2.39 -1.64 -1.85; Al 0.98 1.61 2.97; Al -1.68 3.07 -0.77"}}}, "+1": {"mean_from_its_crystal_eV": {"r²SCAN": 0.71, "r²SCAN+rVV10": 0.58, "PBEsol": 0.82}, "mean_from_the_free_atom_eV": {"r²SCAN": -3.19, "r²SCAN+rVV10": -3.56, "PBEsol": -3.26, "HSE06": -2.69, "DD-PBE0": -2.8}, "r²SCAN_lowest_sites": {"cell 1": {"from_its_crystal_eV": 0.66, "the_same_in_VASP_6.6.1_eV": 0.68, "charge_correction_in_that_eV": 0.04, "film's_bonds_changed": {"broken": {"Al–O": 11, "Hf–O": 6}, "made": {"Al–O": 3, "Hf–O": 6}}, "neighbours_Å": "O 1.90, O 2.04, O 2.11, O 2.22", "guest's_Bader_charge_e": 0.66, "cell's_moment_μB": 0, "highest_filled_level": {"over_the_film's_valence_edge_eV": 1.52, "share_on_the_guest": 0.73}, "atoms_within_3.6_Å_of_the_guest_xyz": "O -0.09 1.04 1.59; O -0.38 -1.55 -1.27; O 1.91 -0.80 -0.38; O -0.26 0.86 -2.03; Al 0.17 -0.33 2.75; Al 1.21 -2.37 -0.96; Hf -2.16 1.17 1.52; Al -2.09 -1.84 -1.05; Al 0.52 2.53 -1.57; Al -1.99 1.35 -1.93; O 0.27 -2.07 2.28; Al 0.14 -0.76 -3.02; O 2.18 1.89 -1.18; O -2.47 1.99 -0.37; O -1.82 -0.61 2.57; O 0.09 3.22 0.05; O -2.15 -2.45 0.55; O -2.81 -0.34 -1.74; O 2.02 -0.48 2.63; Hf 3.36 0.36 -0.65; Al -1.44 -2.45 2.20"}, "cell 2": {"from_its_crystal_eV": 0.75, "charge_correction_in_that_eV": 0.12, "film's_bonds_changed": "none", "neighbours_Å": "O 1.85, O 1.85, O 2.46", "guest's_Bader_charge_e": 0.68, "cell's_moment_μB": 0, "highest_filled_level": {"over_the_film's_valence_edge_eV": 1.44, "share_on_the_guest": 0.74}, "atoms_within_3.6_Å_of_the_guest_xyz": "O -0.15 0.99 1.56; O 0.52 -1.14 -1.37; O -1.65 1.12 -1.44; O 2.02 -1.06 1.56; Hf -1.07 -2.40 -1.38; O -0.33 -2.91 0.55; Hf 0.95 2.61 1.07; O -2.64 -1.34 -0.45; O -0.35 -1.02 2.83; Al 1.16 0.03 2.80; O 1.39 2.55 -0.89; Hf 0.03 1.98 -2.59; Al 1.26 -2.65 1.46; Hf 2.40 -1.00 -2.06; O -0.92 3.23 0.26; Hf -1.73 0.63 3.05; O 2.15 1.51 2.42; O 1.92 0.98 -2.85; O 3.53 -0.26 -0.50; Al -3.11 -0.12 -1.80"}}}, "+2": {"mean_from_its_crystal_eV": {"r²SCAN": 1.75, "r²SCAN+rVV10": 1.6, "PBEsol": 2.06}, "mean_from_the_free_atom_eV": {"r²SCAN": -2.15, "r²SCAN+rVV10": -2.53, "PBEsol": -2.01, "HSE06": -1.9, "DD-PBE0": -2.15}, "r²SCAN_lowest_sites": {"cell 1": {"from_its_crystal_eV": 1.78, "the_same_in_VASP_6.6.1_eV": 1.74, "charge_correction_in_that_eV": 0.41, "film's_bonds_changed": {"broken": {"Al–O": 11, "Hf–O": 6}, "made": {"Al–O": 3, "Hf–O": 6}}, "neighbours_Å": "O 1.86, O 1.90, O 1.97, O 2.01", "guest's_Bader_charge_e": 1.12, "cell's_moment_μB": 1.0, "guest's_Hirshfeld_moment_μB": 0.64, "highest_filled_level": {"over_the_film's_valence_edge_eV": -0.16, "share_on_the_guest": 0.47}, "lowest_empty_level": {"over_the_film's_valence_edge_eV": 1.0, "share_on_the_guest": 0.62}, "atoms_within_3.6_Å_of_the_guest_xyz": "O -0.17 0.98 1.58; O -0.37 -1.49 -1.13; O -0.25 0.91 -1.73; O 1.88 -0.69 -0.19; Al 1.26 -2.30 -0.81; Al -2.12 -1.77 -0.92; Al 0.16 -0.23 2.90; Al 0.15 -0.68 -2.90; Al -1.99 1.49 -1.77; Al 0.53 2.67 -1.38; O 0.25 -1.95 2.36; Hf -2.23 1.26 1.74; O 2.18 1.99 -1.00; O -2.42 2.10 -0.17; O -2.79 -0.24 -1.56; O -2.13 -2.33 0.71; O 0.09 3.34 0.23; O -1.86 -0.51 2.76; Hf 3.36 0.46 -0.49; O 2.00 -0.36 2.80; O 1.56 -1.79 -2.60"}, "cell 2": {"from_its_crystal_eV": 1.72, "charge_correction_in_that_eV": 0.46, "film's_bonds_changed": {"broken": {"Al–O": 2, "Hf–O": 4}, "made": {"Al–O": 2, "Hf–O": 2}}, "neighbours_Å": "O 1.90, O 1.90, O 2.00, O 2.31", "guest's_Bader_charge_e": 1.16, "cell's_moment_μB": 1.0, "guest's_Hirshfeld_moment_μB": 0.64, "highest_filled_level": {"over_the_film's_valence_edge_eV": -0.43, "share_on_the_guest": 0.2}, "lowest_empty_level": {"over_the_film's_valence_edge_eV": 1.35, "share_on_the_guest": 0.62}, "atoms_within_3.6_Å_of_the_guest_xyz": "O 0.38 -1.29 -1.34; O -0.26 1.04 1.57; O -1.26 1.06 -1.13; O 1.61 -1.02 1.31; Al 0.94 0.02 2.72; O 1.29 2.47 -0.76; O -0.58 -1.05 2.71; O -0.63 -3.03 0.43; Al 0.96 -2.69 1.30; Hf 0.12 2.02 -2.43; Hf -1.30 -2.55 -1.50; Hf 0.83 2.83 1.38; Hf 2.25 -1.16 -2.18; O -2.95 -1.55 -0.58; O 3.32 -0.38 -0.61; O -3.04 0.99 1.27; O -1.06 3.25 0.44; O 2.05 1.42 2.40; Hf -2.65 2.30 -0.21; O 1.80 0.95 -2.89; Hf -1.93 0.53 2.94"}}}}, "doubts": ["Some of these results are doubtful; see the notes after them."], "notes_on_the_results": {"doubts": ["At charge −1 in cell 1, a site that was lower only by the film's own settling was passed over.", "At charge 0 in cell 1, the charge may only just stay at the guest, as it didn't in the search's first look, which can have been at another site.", "At charge 0 in cell 1, the film ends 0.92 eV lower in r²SCAN once the guest is taken out again, and that gain isn't counted.", "At charge +1 in cell 1, the film ends 0.92 eV lower in r²SCAN once the guest is taken out again, and that gain isn't counted.", "At charge +1 in cell 2, a site that was lower only by the film's own settling was passed over.", "At charge +2 in cell 1, the film ends 0.92 eV lower in r²SCAN once the guest is taken out again, and that gain isn't counted.", "At charge +2 in cell 2, the film ends 0.26 eV lower in r²SCAN once the guest is taken out again, and that gain isn't counted."]}, "run_times": ["relaxations with a learned potential, and not DFT, 16 runs (113 atoms): 8 to 18 s each on one shared H100.", "relaxations at each charge, in r²SCAN at the searches' cutoff, in our DFT code, 2 runs (113 atoms): 74 to 99 s each on one H200.", "relaxations at each charge, in r²SCAN at the searches' cutoff, in our DFT code, 12 runs (113 atoms): 240 to 946 s each on 4 vCPUs (AMD EPYC, AMD EPYC 9755).", "relaxations of the film with the guest taken out, in r²SCAN at the searches' cutoff, in our DFT code, 14 runs (112 atoms): 77 to 595 s each on 4 vCPUs (AMD EPYC 9755, Intel Xeon).", "single points in r²SCAN, with the search for lower states, in our DFT code, 12 runs (112 atoms): 74 to 401 s each on 8 vCPUs (AMD EPYC 9755).", "single points in r²SCAN, then r²SCAN+rVV10, then PBEsol, with the search for lower states, in our DFT code, 10 runs (112 to 113 atoms): 82 to 377 s each on 8 vCPUs (AMD EPYC, AMD EPYC 9755).", "single points in HSE06, then DD-PBE0, with the search for lower states, in our DFT code, 5 runs (112 to 113 atoms): 20 to 40 s each on one H200.", "single points in HSE06, then DD-PBE0, with the search for lower states, in our DFT code, 5 runs (113 atoms): 17 to 41 s each on one H100.", "the free atom in r²SCAN, in our DFT code (1 atoms): 21 s on 8 vCPUs (AMD EPYC).", "the free atom in r²SCAN+rVV10, in our DFT code (1 atoms): 31 s on 8 vCPUs (AMD EPYC).", "the free atom in PBEsol, in our DFT code (1 atoms): 10 s on 8 vCPUs (AMD EPYC).", "the free atom in HSE06, in our DFT code (1 atoms): 35 s on 8 vCPUs (AMD EPYC).", "the free atom in DD-PBE0, in our DFT code (1 atoms): 36 s on 8 vCPUs (AMD EPYC).", "the guest's own crystal, relaxed in r²SCAN, in our DFT code (1 atoms): 8 s on 8 vCPUs (AMD EPYC).", "the guest's own crystal, relaxed in r²SCAN+rVV10, in our DFT code (1 atoms): 10 s on 8 vCPUs (AMD EPYC).", "the guest's own crystal, relaxed in PBEsol, in our DFT code (1 atoms): 7 s on 8 vCPUs (AMD EPYC)."]}